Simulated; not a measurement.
{"formula": "C8H15NO6", "space_group": "P2_1", "property": "spin–orbit splittings at the band edges", "method": {"name": "r²SCAN with spin–orbit coupling", "program": "dft", "known_error": "In our tests on 11 semiconductors with no atom heavier than tellurium, r²SCAN's split-off energies were typically 5% under the measured ones (in Carrier and Wei, arXiv:cond-mat/0403409), while its gaps are usually too narrow, and its spin splittings have had only one test against measurement (Sakano et al., arXiv:1205.3005)."}, "notes": ["The bands, and so the gap, were made self-consistent with spin–orbit coupling, with no atom moved.", "Coordinates of k are in the reciprocal axes of the conventional cell.", "The remaining notes are on the crystal's structure and ground state.", "In a crystal of molecules, the gap in r²SCAN+rVV10 was typically 35 to 45% narrower than by G₀W₀ in our tests."], "values": {"r²SCAN_gap_without_the_coupling_eV": 5.05, "r²SCAN_gap_with_the_coupling_eV": 5.05, "valence_top_at": "near k = (0.22, 0, −0.19)", "conduction_bottom_at": "zone-boundary point k = (0.5, 0, −0.5)", "valence_spin_splitting_meV": 1, "conduction_spin_splitting_meV": 0, "conduction_spin_splitting_coefficient_α_eV_Å": "under 0.05"}, "structure": {"cell": {"a": 4.479, "b": 15.596, "c": 6.83, "beta": 100.82}, "sites": [["C", "2a", -0.0181, 0, 0.0261], ["C", "2a", 0.0129, 0.1318, 0.3226], ["C", "2a", 0.0704, 0.2755, 0.4724], ["C", "2a", 0.0827, 0.9735, 0.2433], ["C", "2a", 0.1335, 0.6413, 0.8979], ["C", "2a", 0.1446, 0.4278, 0.1122], ["C", "2a", 0.2144, 0.0524, 0.3625], ["C", "2a", 0.4986, 0.7206, 0.1124], ["H", "2a", 0.0176, 0.8745, 0.907], ["H", "2a", 0.0262, 0.4834, 0.3479], ["H", "2a", 0.0361, 0.1646, 0.0168], ["H", "2a", 0.1187, 0.4504, 0.7021], ["H", "2a", 0.1692, 0.6263, 0.5914], ["H", "2a", 0.1771, 0.0284, 0.9723], ["H", "2a", 0.2342, 0.3277, 0.5122], ["H", "2a", 0.2674, 0.8656, 0.3543], ["H", "2a", 0.32, 0.7419, 0.1902], ["H", "2a", 0.3593, 0.4055, 0.0758], ["H", "2a", 0.3435, 0.2733, 0.8934], ["H", "2a", 0.4033, 0.2144, 0.371], ["H", "2a", 0.4305, 0.0652, 0.3145], ["H", "2a", 0.4659, 0.0071, 0.6119], ["H", "2a", 0.3837, 0.1658, 0.8083], ["O", "2a", 0.1942, 0.7806, 0.4984], ["O", "2a", 0.2083, 0.4556, 0.3147], ["O", "2a", 0.2521, 0.5626, 0.9803], ["O", "2a", 0.2677, 0.0368, 0.5713], ["O", "2a", 0.3097, 0.9095, 0.2598], ["O", "2a", 0.3716, 0.6989, 0.9103], ["N", "2a", 0.1848, 0.2085, 0.391]], "relaxed_in": "r²SCAN+rVV10", "starting_structure": "a measured one from the Crystallography Open Database"}, "ground_state": {"method": "r²SCAN+rVV10", "program": "dft", "energy_above_hull_meV_per_atom": 206, "magnetic_order": "none"}, "notes_on_the_results": {"notes": ["Without the coupling, neither edge is a threefold level that lies clear of the other bands, so no split-off energy is given.", "Spins at the valence edge: the band's two branches lie within 1 meV of each other. The edge is a valley away from the k-points at which time reversal makes them meet, so it has no linear coefficient.", "Spins at the conduction edge: the band's two branches lie within 1 meV of each other. Near the zone-boundary point k = (0.5, 0, −0.5) they have no splitting that is linear in k, or one with a coefficient under 0.05 eV Å."]}, "run_times": {"this_property": ["r²SCAN single point, 2 runs (60 atoms): 13 s (20 k-points) and 40 s (100 k-points) on 16 vCPUs (Intel Xeon).", "r²SCAN single point with band energies, 3 runs (60 atoms, 20 k-points): from 15 s (bands at 15 k-points) to 49 s (bands at 37 k-points) on 16 vCPUs (Intel Xeon), summing to 1.9 min.", "r²SCAN+SOC single point with band energies (60 atoms, 20 k-points, with a search for the band edges over many further k-points): 69 s on 16 vCPUs (AMD EPYC).", "Together these used 62 vCPU-minutes."]}}